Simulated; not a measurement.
{"title": "Diffusion of Os through θ-TaN, by N vacancies", "series": ["Guests in θ-TaN, on the N site", "Os in conducting nitrides, on a non-metal's site"], "method": "Plane-wave PAW DFT in our DFT code, in a neutral periodic cell of the ideal crystal, of fixed size, at 0 K, with no zero-point energy or spin–orbit coupling. The learned potential PET-OMat-S 1.0 proposed starting structures, and gives none of the values. r²SCAN relaxed them with quicker settings: a 2×2×2 k-mesh, a smearing of 0.2 eV, coarser grids, larger cores for a host's late metals, and plane waves that fade out around 390 eV. r²SCAN's energies are single points at those structures, on a 6×6×6 mesh (interpolated from a coarser one) with that cutoff at 570 eV and a search for lower electronic and magnetic states, and are extrapolated from a smearing of 0.1 eV to none. PBEsol, RPBE and optB86b-vdW gave single points on the coarse mesh, with spin only where r²SCAN has moments and with those structures stretched to each one's own lattice, and take r²SCAN's correction for the mesh. Tantalum has 13 valence electrons.", "search": "The potential found 9 forms and tried 58 paths between them. r²SCAN then made 18 relaxations, screened the saddles that could matter by single points, and made 27 climbing-image elastic bands, from bent starts. No saddle's vibrations were calculated. The search allows one vacancy, within 5.2 Å of the guest, and at most one host atom on a wrong site, so it leaves out clusters of vacancies. This is diffusion through the perfect lattice, while in a real film grain boundaries are often much faster.", "definitions": "The migration barrier is the highest saddle of the lowest path found on which the guest can travel without end, over the defect's lowest form. The pair has to travel as a whole, so the vacancy must also get round the guest, or leave it and come back. A binding energy is positive where the two attract. The activation energies are the highest saddle over the lone guest on its site, with and without the cost of making the vacancy, and hold at low temperature while few guests are paired. But where a vacancy costs less than the binding energy, most guests on these sites are paired in equilibrium, so the one with equilibrium vacancies counts from the pair, and equals the migration barrier. Clusters aren't allowed for. A guest that prefers another sort of site has to pay that difference too. A removed host atom goes to a reservoir at either of two limits. Each is where the host meets that pure element (body-centred cubic Ta; N₂ gas) or, if that comes first, where the other element's vacancies cost nothing. Each method has its own limits, which are named as in r²SCAN. These are outer bounds, which ignore antisites, the host's other compounds and any that the guest would form. A relaxation volume is by how much the defect would swell the crystal at a fixed shape (which the bulk modulus also assumes), and directions are on the conventional cell's three axes.", "known_errors": "Against measurements, the main method's activation energies with equilibrium vacancies, taken at a pure element's chemical potential or midway between the two and not at these records' narrower limits, were 51% off on average (2.25 eV, and at worst 101% too high, for Mo in MoSi₂) for 10 cases in TiC, ZrC, NbC, NiAl, MoSi₂, TiSi₂, CoSi₂ and TiN, and 9 were too high. That misses our mark for the values. The other functionals erred alike. The cell's size and the search's limits explain a part. The rest, which wasn't tested, is probably that real samples are off stoichiometry, and diffuse by clusters of defects or along boundaries. So diffusion in a real film may be many decades faster. The barrier wasn't checked apart from the other terms. In tests, a final mesh 1.6 times as dense moved 9 barriers by 0.01 eV on average (0.4% of their size, and 0.03 eV at most), and 21 vacancies' formation energies by 0.03 eV on average (1.4% of their size, and 0.13 eV at most). Cells of twice the size moved 14 barriers by 0.09 eV on average (3.0% of their size, and 0.39 eV at most), and 12 vacancies' formation energies by 0.07 eV on average (2.3% of their size, and 0.29 eV at most). VASP in our DFT code's place moved 7 barriers by 0.01 eV on average (0.3% of their size, and 0.02 eV at most), and 4 vacancies' formation energies by 0.01 eV on average (0.3% of their size, and 0.02 eV at most). The search can miss a lower path or form. Of 53 routes that a test searched again, twice as hard and with other potentials, 4 ended with a saddle or a resting form over 0.1 eV lower, and 2 with one that much higher, by up to 23% of the barrier. Binding energies are less sure in proportion. The denser mesh moved 7 of them by 0.03 eV on average (9% of their size, and 0.06 eV at most), and the larger cells moved 10 by 0.04 eV (10%, and 0.14 eV at most).", "doubts": ["Some of these results are doubtful; see the notes after them."], "host": {"name": "θ-TaN", "structure": "WC type", "space_group": "P-6m2 (187)", "r²SCAN lattice constants, Å": [2.936, 2.936, 2.885], "r²SCAN bulk modulus, GPa": 357, "supercell": "128 sites, at least 11.54 Å from their images", "formation energy, eV per atom": {"r²SCAN": -1.33, "PBEsol": -1.33, "RPBE": -0.94, "optB86b-vdW": -1.33}, "r²SCAN mean Bader charges, e": {"Ta": 1.66, "N": -1.66}, "r²SCAN chemical potentials, in eV from the pure elements'": {"Ta-rich": {"Ta": 0.0, "N": -2.65}, "N-rich": {"Ta": -2.65, "N": 0.0}}}, "values": {"migration barrier, eV": {"r²SCAN": 4.17, "PBEsol": 3.72, "RPBE": 3.64, "optB86b-vdW": 3.77}, "vacancy's formation energy, eV": {"against pure N": {"r²SCAN": 5.17, "PBEsol": 5.04, "RPBE": 4.18, "optB86b-vdW": 5.05}, "Ta-rich": {"r²SCAN": 2.52, "PBEsol": 2.37, "RPBE": 2.29, "optB86b-vdW": 2.38}, "N-rich": {"r²SCAN": 5.17, "PBEsol": 5.04, "RPBE": 4.18, "optB86b-vdW": 5.05}}, "activation energy with equilibrium vacancies, eV": {"Ta-rich": {"r²SCAN": 4.17, "PBEsol": 3.72, "RPBE": 3.64, "optB86b-vdW": 3.77}, "N-rich": {"r²SCAN": 6.75, "PBEsol": 6.35, "RPBE": 5.48, "optB86b-vdW": 6.44}}, "binding energy of the lowest pair, eV": {"r²SCAN": 2.6, "PBEsol": 2.41, "RPBE": 2.34, "optB86b-vdW": 2.38}, "activation energy at a fixed concentration of vacancies, eV": {"r²SCAN": 1.57, "PBEsol": 1.31, "RPBE": 1.3, "optB86b-vdW": 1.39}, "r²SCAN binding energy of a pair 5.09 Å apart, partly with the quicker settings, eV": 0.48, "the path's highest hop that moves the guest": {"in which": "the guest moves 0.91 Å", "its top over the lowest pair, eV": {"r²SCAN": 2.11, "PBEsol": 1.88, "RPBE": 1.88, "optB86b-vdW": 1.87}}, "directions": "That barrier is for travel within the (0 0 1) plane or any equivalent. A vacancy that goes further than 5.2 Å from the guest wasn't tried, and might open more directions at that barrier.", "migration barrier in all three dimensions (an upper bound), eV": {"r²SCAN": 4.97, "PBEsol": 4.71, "RPBE": 4.36, "optB86b-vdW": 4.64}, "agreement": "r²SCAN, PBEsol, RPBE and optB86b-vdW put the migration barrier from 3.64 to 4.17 eV, a spread of 13% of r²SCAN's value."}, "rates": {"about": "Each is log₁₀ of a rate in s⁻¹, as ν exp(−E/kT) with that functional's energy. ν is 12 THz, the frequency in a sine-shaped well of the limiting hop's r²SCAN height, length and mass. That leaves out the entropy and the number of equivalent hops, which can add two or more decades, and an error of 0.1 eV is 0.75 decades at 400 °C.", "one pair's passages over the highest saddle": {"100 °C": {"r²SCAN": -43.3, "PBEsol": -37.1, "RPBE": -36.1, "optB86b-vdW": -37.8}, "400 °C": {"r²SCAN": -18.2, "PBEsol": -14.7, "RPBE": -14.2, "optB86b-vdW": -15.1}, "800 °C": {"r²SCAN": -6.5, "PBEsol": -4.4, "RPBE": -4.0, "optB86b-vdW": -4.6}}}, "the lowest form, in r²SCAN": {"form": "The guest lies off the sites, 0.96 Å from the nearest. Empty sites: N (1.0 Å from the guest), N (2.1 Å from the guest).", "guest's nearest atoms' distances, Å": {"N": [2.24], "Ta": [2.29, 2.29, 2.35, 2.35, 2.86, 2.86]}, "guest's Bader charge, e": -1.64, "guest's Bader volume, Å³": 18.9, "guest's moment, μB": 0.0, "relaxation volume, Å³": 17.4, "atoms around the guest (x y z from it, Å)": "N 2.18 0.52 0.00; Ta -0.97 -1.32 -1.60; Ta -0.97 -1.32 1.60; Ta 0.76 1.54 1.60; Ta 0.76 1.54 -1.60; Ta 2.15 -1.21 1.44; Ta 2.15 -1.21 -1.44; Ta -2.22 1.32 -1.45; Ta -2.22 1.32 1.45; N -0.84 0.52 -2.98; N -0.84 0.52 2.98; N -2.35 -2.10 0.00; N 0.71 3.11 0.00"}, "the highest saddle, in r²SCAN": {"on a hop in which": "an atom of N moves 3.04 Å", "that atom's nearest atoms' distances, Å": {"Ta": [2.01, 2.01, 2.21, 2.21, 2.47, 2.47], "N": [2.21]}, "guest's nearest atoms' distances, Å": {"N": [2.24, 2.83], "Ta": [2.33, 2.33, 2.34, 2.34, 2.79, 2.79]}, "guest's Bader charge, e": -1.56, "guest's Bader volume, Å³": 18.6, "guest's moment, μB": 0.0, "relaxation volume, Å³": 19.8, "atoms around the guest (x y z from it, Å)": "N -2.17 0.55 0.00; Ta 1.03 -1.37 1.58; Ta 1.03 -1.37 -1.58; Ta -0.69 1.58 1.58; Ta -0.69 1.58 -1.58; Ta -2.09 -1.16 1.43; Ta -2.09 -1.16 -1.43; N 1.09 -2.61 0.00; Ta 2.28 1.34 1.45; Ta 2.28 1.34 -1.45; N 0.89 0.57 2.98; N 0.89 0.57 -2.98; N -0.65 3.15 0.00"}, "path": {"about": "Energies here are r²SCAN's with the quicker settings, over form A, which is the lowest with the final ones. These hops can be repeated without end, and each round advances the guest by 2.54 Å along [1 2 0] on average.", "forms": {"A": {"energy, eV": 0.0, "form": "The guest lies off the sites, 0.96 Å from the nearest. Empty sites: N (1.0 Å from the guest), N (2.1 Å from the guest)."}, "B": {"energy, eV": 1.74, "form": "The guest lies off the sites, 0.98 Å from the nearest. Empty sites: N (1.0 Å from the guest), N (4.1 Å from the guest)."}, "C": {"energy, eV": 1.17, "form": "The guest lies off the sites, 0.94 Å from the nearest. Empty sites: N (0.9 Å from the guest), N (3.0 Å from the guest)."}, "D": {"energy, eV": 1.2, "form": "The guest is on a site of N, 0.39 Å from its centre. Empty site: N (2.7 Å from the guest)."}}, "hops": [{"from": "A", "to": "B", "in which": "an atom of N moves 2.85 Å", "top, eV": 3.92}, {"from": "B", "to": "A", "in which": "an atom of N moves 2.85 Å", "top, eV": 3.92}, {"from": "A", "to": "C", "in which": "an atom of N moves 3.04 Å", "top, eV": 4.12}, {"from": "C", "to": "D", "in which": "the guest moves 0.91 Å", "top, eV": 1.97}, {"from": "D", "to": "A", "in which": "the guest moves 0.83 Å", "top, eV": 1.32}, {"from": "A", "to": "A", "in which": "the guest moves 1.24 Å", "top, eV": 0.46}]}, "notes_on_the_results": {"doubts": ["In r²SCAN the guest and a vacancy on the N sites still attract by 0.48 eV when 5.09 Å apart. If that comes from the cell's size, that site's solution, binding and activation energies are off by up to as much."]}, "run_times": ["r²SCAN relaxation of the perfect supercell, in our DFT code (128 atoms): 56 s on 16 vCPUs (AMD EPYC).", "r²SCAN single points at the full cutoff, on the fine mesh with a search for lower electronic states, and on the coarse mesh, in our DFT code, 2 runs (127 to 128 atoms): 1,435 to 1,480 s each on 16 vCPUs (AMD EPYC 9755, Intel Xeon).", "single points in PBEsol, RPBE, optB86b-vdW, in our DFT code, 2 runs (127 to 128 atoms): 238 to 325 s each on 8 vCPUs (AMD EPYC, Intel Xeon).", "relaxations of a reference crystal or molecule in each functional, in our DFT code, 8 runs (1 to 2 atoms): 7 to 86 s each on 8 vCPUs (AMD EPYC, Intel Xeon).", "a search for forms and paths with the learned potential PET-OMat-S 1.0, which only proposes structures (127 atoms): 680 s on 8 vCPUs (AMD EPYC).", "a stretch of the search for the lowest path, which is many r²SCAN relaxations and elastic bands, in our DFT code (127 atoms): 718 s on one H100.", "r²SCAN single points at the full cutoff, on the fine mesh with a search for lower electronic states, and on the coarse mesh, in our DFT code, 7 runs (127 to 128 atoms): 35 to 77 s each on one H100.", "single points in PBEsol, RPBE, optB86b-vdW, in our DFT code, 2 runs (127 to 128 atoms): 12 to 79 s each on one H100.", "a search for single sites' forms with the learned potential PET-OMat-S 1.0, which only proposes structures, 2 runs (127 to 128 atoms): 125 to 379 s each on 4 vCPUs (AMD EPYC).", "r²SCAN relaxations of one site, in our DFT code, 2 runs (127 to 128 atoms): 54 to 270 s each on 8 vCPUs (AMD EPYC, Intel Xeon 6975P-C)."]}